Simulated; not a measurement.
{"formula": "Li2O", "space_group": "Pnma", "property": "surface energy and band edges", "of": {"face": "(1 0 1)", "termination": "Li2O, with Li at 0.46 Å beneath it as cut"}, "method": {"name": "r²SCAN on a slab, with HSE06 for the band edges that are marked so", "program": "dft", "known_error": "In our tests on ten faces, ionisation energies were on average 0.4 eV off in HSE06 and 0.8 in r²SCAN, and up to 1.1 and 1.7 too low (MgO), and seven faces' affinities 0.3 and 0.4 eV off on average, and up to 0.9 and 1.2; the surface energy is untested."}, "notes": ["The band edges are the crystal's own, and leave out the face's states in the gap.", "The cut breaks 33.6 Li–O (1.94 to 2.07 Å) bonds per nm², for the two new faces together.", "The slab is bare and stoichiometric. A learned potential (PET-OMat) chose its cut and starting positions, from which r²SCAN relaxed it, with its middle held. A reconstruction may have been missed.", "The remaining notes are on the crystal's structure and ground state.", "The gap in r²SCAN is typically 20 to 30% too narrow, by our tests."], "caution": "Some of these results are doubtful; see the notes after them.", "structure": {"cell": {"a": 5.054, "b": 3.089, "c": 5.813}, "sites": [["Li", "4c", 0.011, 0.25, 0.159], ["Li", "4c", 0.141, 0.25, 0.5799], ["O", "4c", 0.2541, 0.25, 0.9005]], "relaxed_in": "r²SCAN", "starting_structure": "a calculated one from the Materials Cloud three-dimensional crystals database, as copied in the data set Massive Atomic Diversity", "slab": {"atoms": 60, "thickness_A": 19.1, "surface_cell": {"a": 3.09, "b": 7.7, "gamma": 90.0}}}, "values": {"surface_energy_J_per_m2": 1.02, "ionisation_energy_eV": 2.65, "electron_affinity_eV": -3.92, "ionisation_energy_hse06_eV": 3.23, "electron_affinity_hse06_eV": -4.26, "gap_at_face_eV": 1.95, "empty_surface_states_below_conduction_bottom_eV": 4.63, "tensile_surface_stress_averaged_over_directions_N_per_m": -0.8, "outer_atoms_move_out_from_slab_middle_A": {"Li": {"least": -0.53, "greatest": 0.88}, "O": 0.06}}, "ground_state": {"method": "r²SCAN", "program": "dft", "energy_above_hull_meV_per_atom": 89, "magnetic_order": "none"}, "notes_on_the_results": {"notes": ["The electron affinity lies outside the usual range, so it may be wrong.", "Relaxing forms new Li–O bonds of 1.81 Å in place of severed ones.", "It moves Li atoms by up to 1.9 Å, so the values are of a face that has rearranged, and may no longer end as it was cut.", "The lowest of the face's empty states lies only 0.71 eV under the vacuum level, and so may reach well outside the face.", "The gap is wider than any in our tests, so the band edges may be off by more than in those.", "The remaining notes are on the crystal's structure and ground state.", "The crystal lies 89 meV per atom above another structure of this formula, a measured one (COD 4121514) in space group Fm-3m."]}, "run_times": {"this_property": ["The learned potential PET-OMat, first guess at the structure, which DFT may not use (12 atoms): 10 s on 4 vCPUs (AMD EPYC).", "The learned potential PET-OMat, screening and relaxations of candidate slabs, 3 runs (at most 128 atoms): from 82 s (1 face) to 8.2 min (12 faces) on 16 vCPUs (AMD EPYC), summing to 12 min.", "r²SCAN relaxation in a fixed cell, 6 runs (cell with vacuum): from 5 s (36 atoms, 18 k-points, 4 steps) to 15 s (60 atoms, 18 k-points, 6 steps) on 16 vCPUs, summing to 58 s.", "r²SCAN single point, 9 runs: from 4 s (12 atoms, 140 k-points) to 16 s (36 atoms, 28 k-points, cell with vacuum) on 4 vCPUs (AMD EPYC), summing to 84 s.", "r²SCAN single point, 3 runs (cell with vacuum): from 7 s (36 atoms, 28 k-points) to 10 s (60 atoms, 21 k-points) on 16 vCPUs (AMD EPYC), summing to 25 s.", "r²SCAN single point with band energies, 3 runs (cell with vacuum): from 15 s (36 atoms, 28 k-points, bands at 37 k-points) to 18 s (48 atoms, 28 k-points, bands at 37 k-points) on 16 vCPUs, summing to 50 s.", "r²SCAN single point with band energies (12 atoms, 72 k-points, bands at 1 k-point): 3 s on 4 vCPUs (AMD EPYC).", "HSE06 single point (12 atoms, 72 k-points): 6 s on 16 vCPUs (AMD EPYC).", "HSE06 single point, 3 runs (cell with vacuum): from 33 s (24 atoms, 12 k-points) to 64 s (36 atoms, 8 k-points) on 16 vCPUs, summing to 2.6 min.", "Together these used 4.5 vCPU-hours.", "These runs were for 3 cuts of its faces together."]}}